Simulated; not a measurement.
{"step": "Ni(CH2CHCH2)(Cp)* → Ni(Cp)* + CH2CHCH2*", "covered_by": "H*, 3 in the cell, or 2.6 a nm²", "abbreviations": {"Cp": "cyclopentadienyl, C5H5"}, "face": "NiSi(111)", "about": "Part of a network of reactions for the thermal atomic layer deposition of NiSi on itself. The slab was cut from the crystal at rev-vdW-DF2's lattice (a = 5.156, b = 3.364, c = 5.600 Å), and is 8.2 Å thick, with its lowest 57% of atoms held and Ni and Si outermost. In rev-vdW-DF2 it had the lowest surface energy, by only 1 to 3%, of 39 endings of 9 low-index faces that aren't polar, each in its smallest cell, at chemical potentials midway between those of the film's equilibria with its two neighbouring solids. In rev-vdW-DF2's tests of this slab with Cl, CO and an adatom, a finer k-mesh than the energies' moved an energy of adsorption by up to 0.01 eV (0.8%), a wider cell (where the site was the same) by 0.009 eV (0.7%), and more held layers by 0.03 eV (2.3%), where the percentages are of those energies' mean size.", "method": "Plane-wave PAW DFT in our DFT code. rev-vdW-DF2 made the structures and vibrations, from starts that learned potentials proposed, and r²SCAN+rVV10, optB88-vdW and RPBE are single points on those structures. optB88-vdW is close kin to rev-vdW-DF2, so their agreement shows little. RPBE has no dispersion, so it binds large fragments too weakly, to the slab and to each other. A star marks what is adsorbed. Energies are electronic, with no zero-point energy unless they say so. PET-MAD ran with D3 dispersion. The slab is Ni42Si48, with its lowest 51 atoms held, in a cell of 1.16 nm² by 27.5 Å, with a dipole correction. Its k-mesh is 2×2 shifted for structures and 3×3 shifted for energies, which are extrapolated from a Gaussian smearing of 0.2 eV. Each energy had a search for lower electronic states. rev-vdW-DF2's also tested for a magnet, and the other methods have spin only where it found one. In a bond or a structure the slab's atoms are marked (s) and the layer's (l), and z is from the slab's highest atom under the layer alone. Atoms count as bonded within 1.22 times the sum of their covalent radii plus 0.1 Å, and hollows of different stacking aren't told apart. Wavenumbers are with the slab held still, so by the reduced mass the stretch of a bond to one of its atoms is too low, by up to about half where that atom is much the lighter. The layer is held still too, so the stretch of a heavy atom's bond to one of its light atoms can be several times too low. The layer's copies are spectators, and whatever the equation names is added to them. Every structure has that same count, which stay whole on the slab but are arranged anew, and its energy is taken against the layer alone, as its own search arranged it, which needn't be the lowest way. What is added can squeeze the spectators into the rest of a small cell, which can cost more than on a wide face at this coverage. Only a metal atom that is added, bare or in a complex, may bond to spectators, and not if one of its ligands is their like. Any other bond to one counts as another species, and so as another step. Whether such a layer would form, or last at a process's temperature, isn't tested here. Each reactant and product is at its lowest found, in a cell of its own with the whole layer. But Ni(CH2CHCH2)(Cp)* was sought by landing the free molecule, so a lower form may lie behind a barrier. A path may pass through such a form, and the values still count from the given one.", "the_layer_alone_in_rev-vdW-DF2": {"copies_by_their_bonds": {"H to 1 Si": 3}}, "search": "The learned potential PET-MAD began 32 scans, tried tops in 112 further arrangements of the spectators, and refined the lowest. A further search put DFT's top on the clean face among the spectators. DFT tried only the lowest few paths, and a lower one may exist. Moves between sites, of the spectators too, are taken to be faster than the step.", "known_errors": ["Against 15 barriers of small molecules on Ru, Rh, Ir and NiAl, derived from measurements (three are those of functionals that match molecular beams, one of them RPBE), the mean absolute error was 0.41 eV (46% of the mean size) in rev-vdW-DF2, 0.50 (55%) in r²SCAN+rVV10, 0.35 (39%) in optB88-vdW and 0.16 (18%) in RPBE. On average rev-vdW-DF2 put the 7 from the gas 0.56 eV (77%) too low, the 5 splittings on the surface 0.29 eV (31%) too low and the 3 recombinations 0.28 eV (22%) too high. In rev-vdW-DF2, 29 differences between them of over 0.2 eV (0.87 on average) were 58% off, and 86% had the right sign. So rev-vdW-DF2 missed our pass mark (0.2 eV and 25%, with differences under 50% off and 85% right in sign). RPBE met it. Trends between faces are barely tested. No measured case had a halogen, a precursor or a large ligand, or was on Mo or a silicide.", "In all 26 whole reactions that were checked against tabulated enthalpies (of metal halides, carbonyls and RuO₄), all four methods put the way from the gaseous precursor to the film too far uphill, by a mean 1.6 to 1.9 eV a molecule (47% to 57% of the mean size). Their spread doesn't show this error, and how it's shared among the steps is unknown.", "That check is of clean faces. Among spectators only two values were checked, water's binding among O on Ru and CO's barrier to burning among O on Rh (with 0.44 of a layer, against the measured 0.5), and the mean absolute error was 0.18 eV (20% of the mean size) in rev-vdW-DF2, 0.33 (37%) in r²SCAN+rVV10, 0.18 (21%) in optB88-vdW and 0.27 (30%) in RPBE. These are too few for a pass.", "A lower arrangement may exist. A fragment that is no step's reactant has seldom had such a start.", "Of 161 random states and tops on covered faces, a search twice as long from another seed found one lower by over 0.1 eV for 29 (18%), by 1.12 eV at most, and only a higher one for 25. It found one for 1 of the 2 that had none.", "In 14 random cases with no spin in the narrower cells, VASP's r²SCAN+rVV10 gave the saddles' heights over their two ends within 0.008 eV of this program's on average (1.0% of their mean size), and 0.04 eV at worst."], "outcome": "The top is a saddle that was converged on DFT's forces, with a negative curvature along its mode. DFT relaxations from its two sides gave the structures before and after it. Those could stop at 0.05 eV/Å, so either may be a shelf and no true minimum.", "top_above_the_reactants_eV": {"covered": {"r²SCAN+rVV10": 0.82, "optB88-vdW": 0.92, "RPBE": 0.98}, "clean": {"rev-vdW-DF2": 0.48, "r²SCAN+rVV10": 0.49, "optB88-vdW": 0.48, "RPBE": 0.43}}, "top_above_the_free_molecule_eV": {"covered": {"r²SCAN+rVV10": -0.52, "optB88-vdW": -0.43, "RPBE": 1.08, "signs": "differ, but only by RPBE's"}, "clean": {"rev-vdW-DF2": -1.44, "r²SCAN+rVV10": -1.66, "optB88-vdW": -1.56, "RPBE": -0.14}}, "rise_of_the_top_from_the_clean_face_eV": {"r²SCAN+rVV10": 1.14, "optB88-vdW": 1.13, "RPBE": 1.22, "signs": "agree"}, "entrance": "PET-MAD pressed the molecule through the layer onto the slab and lifted it off in several ways, and DFT relaxed only the highest point of the lowest one or two, with the height of its centre held and springs that keep its bonds from stretching far, which can raise it. A point whose layer then moved by over 0.8 Å is passed over, so the easiest way in may be lower. It lay 2.3 Å from the slab, and at -0.29 eV against the free molecule in rev-vdW-DF2. So no clear barrier over the gas was seen, but the potential may hide one further in.", "rates": {"about": "By transition-state theory, at kT/h over the highest in free energy of the top and the two sides, with no tunnelling, diffusion or count of equivalent paths. Where two fragments meet, a constant is per site, and is to be multiplied by both coverages. The adsorbate's atoms vibrate harmonically on a rigid slab, with imaginary modes and those under 50 cm⁻¹ raised to that, which understates the entropy of what is loosely bound. They leave out the layer's own vibrations and the entropy of its arrangements. The products apart have no energy here, so no rise to them is counted.", "°C": [200, 300, 400], "forward": {"rev-vdW-DF2_zero_point_change_to_the_top_eV": -0.04, "rev-vdW-DF2_prefactor_over_the_top_at_300_°C_per_s": "1.6e+13", "log10_rate_constant_per_s": {"rev-vdW-DF2": [4.2, 5.8, 7.0], "r²SCAN+rVV10": [4.8, 6.3, 7.4], "optB88-vdW": [3.8, 5.5, 6.7], "RPBE": [3.1, 5.0, 6.2], "range": [1.7, 1.3, 1.2], "range_without_RPBE": [1.0, 0.8, 0.7]}}, "from_the_gas": {"about": "Of an ideal gas that is trapped at every collision, and then either leaves or takes this step, on 15 sites a nm². It assumes a free way to where the path begins, which may be a ready hole in the layer, so the real chance may be orders of magnitude lower.", "collisions_per_site_and_s_at_10_Pa": [6300.0, 5700.0, 5300.0], "log10_chance_per_collision_if_the_way_in_is_free": {"rev-vdW-DF2": [-1.7, -2.2, -2.5], "r²SCAN+rVV10": [-0.2, -0.7, -1.2], "optB88-vdW": [-0.9, -1.5, -1.9], "RPBE": [-16.9, -14.7, -13.2], "range": [16.7, 14.0, 12.0], "range_without_RPBE": [1.5, 1.5, 1.3]}}}, "in_rev-vdW-DF2": {"apart": {"Ni(CH2CHCH2)(Cp)*": "Ni to 1 Si; C to 1 Si"}, "along_the_path": {"before": {"eV_against_the_top_on_the_structures_mesh": -0.49, "parting_Ni1–C7_Å": 2.01, "bonded": "Ni to 1 Si; C to 1 Si"}, "top": {"eV_against_the_top_on_the_structures_mesh": 0.0, "parting_Ni1–C7_Å": 2.84, "bonded": "Ni to 1 Ni and 1 Si; C to 1 Si"}, "after": {"eV_against_the_top_on_the_structures_mesh": -0.77, "parting_Ni1–C7_Å": 4.9, "bonded": "Ni to 2 Ni and 2 Si; C to 1 Si"}}, "at_the_top": {"bonds_to_the_slab_Å": {"Ni1–Si(s)": [2.25], "Ni1–Ni(s)": [2.5], "C2–Si(s)": [1.91]}, "own_bonds_Å": {"C2–C5": 1.49, "C5–C7": 1.35, "Ni1–C10": 2.14, "Ni1–C12": 2.29, "C10–C12": 1.42, "Ni1–C14": 2.27, "C12–C14": 1.42, "Ni1–C16": 2.15, "C14–C16": 1.42, "Ni1–C18": 2.04, "C10–C18": 1.44, "C16–C18": 1.44}, "bader_charge_e": -0.64, "bader_charges_e": {"Ni1": 0.23, "C2": -0.64, "C5": -0.03, "C7": -0.08, "C10": -0.1, "C12": -0.07, "C14": -0.09, "C16": -0.1, "C18": -0.12}, "work_function_eV": {"the_layer_alone": 4.91, "with_it": 4.07}, "wavenumbers_cm-1": "91i 43 65 72 93 118 122 131 164 181 206 219 236 333 417 510 556 558 599 706 760 775 797 807 810 856 876 882 917 950 983 999 1031 1039 1044 1094 1111 1196 1241 1291 1313 1323 1370 1395 1403 1419 1591 2909 2944 3053 3059 3082 3128 3138 3142 3146 3153", "to_the_nearest_spectators_Å": ["H3–H(l) 2.45", "H8–H(l) 2.74", "H15–H(l) 4.01"], "structure_Å": "Ni1 0.00 0.00 1.83; C2 -1.74 -3.27 1.87; H3 -1.90 -4.32 2.17; H4 -2.73 -2.78 1.92; C5 -0.79 -2.62 2.83; H6 -1.27 -2.15 3.69; C7 0.55 -2.62 2.76; H8 1.10 -3.11 1.95; H9 1.16 -2.22 3.57; C10 -1.11 0.89 3.43; H11 -2.18 0.79 3.55; C12 -0.10 0.17 4.11; H13 -0.27 -0.62 4.84; C14 1.17 0.62 3.67; H15 2.14 0.24 4.00; C16 0.97 1.68 2.75; H17 1.75 2.30 2.31; C18 -0.45 1.84 2.58; H19 -0.95 2.62 2.00; Si(s) -1.13 0.11 -0.11; Ni(s) 1.15 0.74 -0.27; Si(s) -1.25 -3.29 0.03; H(l) -3.28 -6.10 1.20; H(l) 2.34 -4.59 0.01; H(l) 5.24 0.06 1.46"}}, "notes": ["In RPBE the reactant lies above the free molecule at this structure, so barriers and rates from that state mean little there."], "run_times": ["a search for a fragment's layers with the learned potential PET-MAD (117 atoms): 1,780 s on 16 vCPUs (AMD EPYC).", "anneals by molecular dynamics, and relaxations with a learned potential, and not DFT (93 atoms): 86 s on one shared H100.", "relaxations with a learned potential, and not DFT (93 atoms): 1 s on one shared H100.", "rev-vdW-DF2 relaxation of a slab in our DFT code, 5 runs (93 atoms): 55 to 75 s each on 16 vCPUs (AMD EPYC, Intel Xeon).", "rev-vdW-DF2 single point on a slab in our DFT code, with a search for lower electronic states, 3 runs (93 atoms): 51 to 412 s each on 16 vCPUs (AMD EPYC, Intel Xeon).", "a search for a fragment's poses with the learned potential PET-MAD (109 atoms): 1,691 s on 16 vCPUs (AMD EPYC).", "a search for a step's saddles with the learned potential PET-MAD, 3 runs (109 to 112 atoms): 2,442 to 4,506 s each on 16 vCPUs (AMD EPYC, Intel Xeon).", "a search for a fragment's poses among spectators with the learned potential PET-MAD (112 atoms): 1,094 s on 16 vCPUs (AMD EPYC).", "rev-vdW-DF2 search for a saddle and its ends in our DFT code, with the learned potential PET-MAD choosing the steps, 2 runs (112 atoms): 4,051 to 7,074 s each on 16 vCPUs (AMD EPYC, Intel Xeon).", "r²SCAN+rVV10 single point on a slab in our DFT code, with a search for lower electronic states, 2 runs (93 to 112 atoms): 192 to 784 s each on 16 vCPUs (AMD EPYC, Intel Xeon).", "optB88-vdW single point on a slab in our DFT code, with a search for lower electronic states, 2 runs (93 to 112 atoms): 49 to 77 s each on 16 vCPUs (AMD EPYC).", "RPBE single point on a slab in our DFT code, with a search for lower electronic states, 2 runs (93 to 112 atoms): 46 to 58 s each on 16 vCPUs (AMD EPYC).", "rev-vdW-DF2 single point on a slab in our DFT code, with a search for lower electronic states (112 atoms): 251 s on 32 vCPUs (Intel Xeon).", "rev-vdW-DF2 force constants of an adsorbate by finite differences in our DFT code, 4 runs (112 atoms): 703 to 1,210 s each on 16 vCPUs (AMD EPYC, Intel Xeon)."]}